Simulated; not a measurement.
{"formula": "TlIn2NpI6", "space_group": "R3", "property": "electric field gradients and quadrupole couplings", "method": {"name": "r²SCAN+U (U = 1 eV on Np)", "program": "dft", "known_error": "In our tests on 74 crystals, none a known magnet or with a U, 83 quadrupole couplings lay typically 10% from the measured ones, but small ones can be far off, and in four salts with nearly degenerate d orbitals Fe's Mössbauer splittings were mostly 1.6 to 3 times too large."}, "notes": ["The gradients are for atoms at rest. Vzz is the tensor's principal value of largest size. A coupling is the size of eQVzz/h, for the isotope's tabulated quadrupole moment Q (Stone, IAEA, INDC(NDS)-0833, 2021). A site's number counts its element's sites in the structure's order.", "Spin–orbit coupling is left out, which can move the gradients at and beside Tl, In, Np and I. In our tests it moved some heavy elements' by next to nothing, and Bi's in Bi₂Se₃ by over half.", "We haven't compared a gradient at Tl with measurement, so the known error doesn't cover it.", "The gradients are those of the magnetic state, whose order, uneven filling of the orbitals or slight distortion can give a site a gradient or an asymmetry that the structure's symmetry forbids. Where it makes a site's atoms differ, the largest is given. An NQR line leaves out the hyperfine field of that order, which would split it.", "The remaining notes are on the crystal's structure and ground state.", "The ground state's moments on neptunium are the spins alone, without the orbital moments that spin–orbit coupling brings. The real moments on neptunium, and their order, may be quite different, or they may vanish.", "r²SCAN+U can choose the wrong magnetic order, or give one to a crystal that really has none."], "caution": "Some of these results are doubtful; see the notes after them.", "structure": {"cell": {"a": 8.63, "c": 22.371}, "sites": [["Tl", "3a", 0, 0, 0], ["In", "3a", 0, 0, 0.1956], ["In", "3a", 0, 0, 0.7069], ["Np", "3a", 0, 0, 0.5096], ["I", "9b", -0.0004, 0.7159, 0.5989], ["I", "9b", 0.0561, 0.3438, 0.0999]], "relaxed_in": "r²SCAN+U (U = 1 eV on Np)", "starting_structure": "a calculated one from the Alexandria database"}, "values": {"sites": {"Tl": {"Vzz_1e21_V_per_m2": 2.81, "asymmetry": 0.0}, "In1": {"Vzz_1e21_V_per_m2": 0.48, "asymmetry": 0.0, "isotope": "115In", "quadrupole_coupling_size_MHz": 8.97, "highest_NQR_line_MHz": 1.5}, "In2": {"Vzz_1e21_V_per_m2": -0.59, "asymmetry": 0.0, "isotope": "115In", "quadrupole_coupling_size_MHz": 11.1, "highest_NQR_line_MHz": 1.85}, "Np": {"Vzz_1e21_V_per_m2": null}, "I1": {"Vzz_1e21_V_per_m2": -11.7, "asymmetry": 0.33, "Vzz_axis": "at 75° to its shortest bond (to Np)", "isotope": "127I", "quadrupole_coupling_size_MHz": 195, "highest_NQR_line_MHz": 57.3}, "I2": {"Vzz_1e21_V_per_m2": -11.1, "asymmetry": 0.97, "Vzz_axis": "at 88° to its shortest bond (to Np)", "isotope": "127I", "quadrupole_coupling_size_MHz": 184, "highest_NQR_line_MHz": 49.0}}}, "ground_state": {"method": "r²SCAN+U", "program": "dft", "energy_above_hull_meV_per_atom": 31, "magnetic_order": "ferromagnetic", "kind_of_order_is_decided_in_this_method": false}, "notes_on_the_results": {"notes": ["In 10²¹ V/m², Vzz comes out as −4.99 (asymmetry 0.00) at Np. That isn't given as a value, since the f shell may be partly filled, and this calculation can't be relied on for which of its orbitals are filled.", "By Löwdin's projections, I1's p orbital along the axis of Vzz holds 1.83 electrons, and the two across it 1.72 each on average; I2's p orbital along the axis of Vzz holds 1.83 electrons, and the two across it 1.73 each on average. These counts move charge from anions to cations, so they compare only between sites with like neighbours, and to about 0.03 electron. In our tests an imbalance of under 0.2 electron followed the gradient poorly.", "Where the asymmetry is near 1, Vzz's sign and axis say little.", "The remaining notes are on the crystal's structure and ground state.", "The magnetic order is undecided, since the lowest states are too close to rank with confidence. The spins lie 8.6 Å or more apart and hardly couple, so they would be paramagnetic at all but the lowest temperatures.", "The electrons with a U may settle in several states, and this is the lowest that a search found in this cell."]}, "run_times": {"this_property": ["r²SCAN+U single point with electric field gradients (10 atoms, 128 k-points, spin-polarised): 50 s on 16 vCPUs (Intel Xeon).", "r²SCAN+U single point (10 atoms, 128 k-points, spin-polarised): 75 s on 16 vCPUs (Intel Xeon).", "Together these used 33 vCPU-minutes."]}}